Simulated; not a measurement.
{"formula": "Cs2EuI4", "space_group": "I4/mmm", "property": "band gap", "method": {"name": "HSE06, without phonons or spin–orbit coupling, but for the values that name the coupling", "program": "our DFT code", "known_error": "In our tests on three rock-salt chalcogenides of divalent europium, HSE06's gap was 1 to 1.5 eV narrower than the measured one, and we have no test on its other compounds."}, "notes": ["With divalent europium this gap depends on the code: VASP's is usually about 0.3 eV narrower than our DFT code's.", "That is with the moments along c, and is only an estimate, since a magnet's band edges may be other states in the two methods.", "The remaining notes are on the crystal's structure and ground state.", "r²SCAN can make the volume of a compound of divalent Eu 5% too small.", "r²SCAN puts europium's filled 4f states too high, so the real gap may be much wider than r²SCAN's.", "r²SCAN+rVV10 can choose the wrong magnetic order, or give one to a crystal that really has none."], "caution": "The crystal's structure or ground state is in some doubt; see the notes after the results.", "values": {"band_gap_eV": 3.01, "gap_type": "direct", "valence_top_at": "Γ", "conduction_bottom_at": "Γ", "least_direct_gap_eV": 3.01, "band_gap_with_spin_orbit_eV": 2.71}, "structure": {"cell": {"a": 6.237, "c": 19.141}, "sites": [["Cs", "4e", 0, 0, 0.3626], ["Eu", "2a", 0, 0, 0], ["I", "4c", 0, 0.5, 0], ["I", "4e", 0, 0, 0.1671]], "relaxed_in": "r²SCAN+rVV10", "starting_structure": "a calculated one, made by putting other elements into a structure from the Materials Project or the Crystallography Open Database and relaxing it with the learned potential PET-OMat"}, "ground_state": {"method": "r²SCAN+rVV10", "program": "our DFT code", "energy_above_hull_meV_per_atom": 47, "band_gap_eV": 0.99, "band_gap_with_spin_orbit_eV": 0.69, "magnetic_order": "ferromagnetic", "kind_of_order_is_decided_in_this_method": false}, "notes_on_the_results": {"notes": ["Both edges belong to the majority spin.", "The gap with spin–orbit coupling is HSE06's, less the 0.30 eV that the coupling takes from the gap in r²SCAN+rVV10 on this structure.", "The remaining notes are on the crystal's structure and ground state.", "The magnetic order is undecided, since the lowest states are too close to rank with confidence.", "The gap depends on the order: in r²SCAN+rVV10 and on the same k-points, another state, with opposed spins and no net moment, has a gap that is 0.25 eV wider."]}, "run_times": {"this_property": ["Our DFT code, HSE06 single point with band energies (7 atoms, 32 k-points, bands at 2 k-points, spin-polarised): 39 s on 16 vCPUs (Intel Xeon)."]}}